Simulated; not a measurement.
{"formula": "C5H4Cl2Cu3N3", "space_group": "P2_1/m", "property": "band gap", "method": {"name": "HSE06, without phonons or spin–orbit coupling, but for the values that name the coupling", "program": "dft", "known_error": "In our tests on 80 compounds of Cu or Ag, HSE06 missed the measured gap by 0.35 eV on average, and was usually too narrow."}, "notes": ["Coordinates of k are in the reciprocal axes of the conventional cell.", "The remaining notes are on the crystal's structure and ground state.", "r²SCAN binds monovalent Cu in halides too weakly against divalent Cu and the metal, by 0.3 to 0.5 eV for each Cu atom in our tests against measurement. So it makes the real CuCl, CuBr and CuI unstable, and halides with less Cu too stable."], "caution": "The crystal's structure or ground state is in some doubt; see the notes after the results.", "values": {"band_gap_eV": 2.12, "gap_type": "direct", "valence_top_at": "zone-boundary point k = (0.5, 0, −0.5)", "conduction_bottom_at": "zone-boundary point k = (0.5, 0, −0.5)", "least_direct_gap_eV": 2.12, "band_gap_with_spin_orbit_eV": 2.11}, "structure": {"cell": {"a": 3.521, "b": 16.795, "c": 6.963, "beta": 90.99}, "sites": [["Cu", "2e", 0.108, 0.25, 0.372], ["Cu", "4f", 0.4373, 0.1767, 0.758], ["C", "2e", 0.3449, 0.25, 0.9609], ["C", "4f", 0.3812, 0.0024, 0.8171], ["C", "4f", 0.4187, 0.5693, 0.9138], ["N", "2e", 0.2825, 0.25, 0.1271], ["N", "4f", 0.4615, 0.072, 0.9027], ["H", "4f", 0.2836, 0.0042, 0.6686], ["H", "4f", 0.355, 0.6254, 0.8435], ["Cl", "4f", 0.0923, 0.6422, 0.4621]], "relaxed_in": "r²SCAN+rVV10", "starting_structure": "a measured one from the Crystallography Open Database"}, "ground_state": {"method": "r²SCAN+rVV10", "program": "dft", "energy_above_hull_meV_per_atom": 220, "band_gap_eV": 0.9, "magnetic_order": "none"}, "notes_on_the_results": {"notes": ["The gap with spin–orbit coupling is HSE06's, less the 0.01 eV that the coupling takes from the gap in r²SCAN on this structure.", "The remaining notes are on the crystal's structure and ground state.", "Its volume ends 5% smaller than in the measured structure from which it began."]}, "run_times": {"this_property": ["HSE06 single point with band energies (34 atoms, 40 k-points, bands at 4 k-points): 2.2 min on 32 vCPUs (AMD EPYC).", "r²SCAN single point (34 atoms, 24 k-points): 20 s on 4 vCPUs (AMD EPYC).", "r²SCAN single point (34 atoms, 108 k-points): 17 s on 16 vCPUs (AMD EPYC).", "r²SCAN single point with band energies, 3 runs (34 atoms, 72 k-points): from 12 s (bands at 11 k-points) to 34 s (bands at 143 k-points) on 16 vCPUs (AMD EPYC), summing to 66 s.", "r²SCAN+SOC single point with band energies (34 atoms, 36 k-points, with a search for the band edges over many further k-points): 25 s on 16 vCPUs (AMD EPYC).", "Together these used 1.7 vCPU-hours.", "Of these, the runs added for a study of the band edges with spin–orbit coupling (methods run: r²SCAN, r²SCAN+SOC) used 30 vCPU-minutes.", "A calculation may also rest on runs that weren't added for it."]}}